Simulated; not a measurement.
{"formula": "Fr2KCeF6", "space_group": "Fm-3m", "property": "relaxed structure and formation energy", "method": {"name": "r²SCAN+U (U = 1 eV on Ce)", "program": "dft", "known_error": "On oxides and halides of Ce and uranium in our tests, it missed measured formation enthalpies by 0.04 eV per atom on average."}, "notes": ["A learned potential took the relaxation's first steps, and DFT finished it. No distortion of lower symmetry was looked for, except any that an order of spins or orbitals brings, so the crystal may be unstable against one.", "The values with spin–orbit coupling rest on a further run, with no atom moved and the spins started along c. All the others leave it out.", "The hull is built from a list of measured and predicted phases of these elements, in the same method. Most of those were relaxed by a learned potential and then loosely by DFT, which in a few left the potential's cell as it was.", "The energies of the metals with a U, and of O₂, F₂ and Cl₂, each have a shift that is fitted to measured formation enthalpies.", "In our tests on fluorides of Cr and Co, the method favoured the metal's higher valence by about 0.2 eV per metal atom, which bears on the energy above the hull.", "The formation energy is relative to bcc Fr (a calculated form, as the solid has never been made), bcc K, Ce's fitted energy and F₂'s fitted energy.", "Our list of phases has no other structure of this formula, so none was compared.", "Nearly all the compounds of Fr from which the hull is built are copies of like elements' compounds, so a missing competing phase is likelier than usual.", "Francium has no stable isotope, so this crystal is radioactive.", "The electrons with a U may settle in several states, and this is the lowest that a search found in this cell. The moment on Ce is the spin alone, without the orbital moment, which opposes the spin and is usually larger.", "The formation energy isn't corrected for spin–orbit coupling.", "In our tests on UO₂, CeO₂ and CeF₃, the gap in r²SCAN+U was about 1 to 3 eV too narrow (against the measured gaps in Chen and Kaltsoyannis, J. Phys. Chem. C 126, 11426, 2022; Lukens et al., Chemical Science, 2023; and Itoh et al., Journal of Luminescence, 2009).", "r²SCAN+U can choose the wrong magnetic order, or give one to a crystal that really has none."], "caution": "Some of these results are doubtful; see the notes after them.", "values": {"formation_energy_eV_per_atom": -3.527, "energy_above_hull_meV_per_atom": 0, "band_gap_eV": 1.99, "gap_is_direct": true, "least_direct_gap_eV": 1.99, "density_g_per_cm3": 5.36, "volume_Å3_per_atom": 22.91, "magnetic_order": "ferromagnetic", "kind_of_order_is_decided_in_this_method": false, "net_moment_μB_per_formula_unit": 1.0, "band_gap_with_spin_orbit_eV": 1.95, "dimensions_of_bonding": 3, "is_polar": false, "nearest_neighbours_Å": {"Ce–F": 2.29, "K–F": 2.57, "Fr–F": 3.44}, "neighbours": {"Fr": "12 F at 3.44 Å [FrF₁₂ cuboctahedron]", "K": "6 F at 2.57 Å [KF₆ octahedron]", "Ce": "6 F at 2.29 Å [CeF₆ octahedron]", "F": "1 Ce at 2.29 Å, 1 K at 2.57 Å and 4 Fr at 3.44 Å"}, "lowest_mixture_of_other_formulas": [{"formula": "KCeF4", "space_group": "Pnma", "share_of_atoms": 0.6, "formation_energy_eV_per_atom": -4.015, "structure_is_from": "the Materials Project"}, {"formula": "FrF", "space_group": "Fm-3m", "share_of_atoms": 0.4, "formation_energy_eV_per_atom": -2.771, "structure_is_by_analogy": true}], "energy_above_that_mixture_meV_per_atom": -9}, "structure": {"cell": {"a": 9.713}, "sites": [["Fr", "8c", 0.25, 0.25, 0.25], ["K", "4a", 0, 0, 0], ["Ce", "4b", 0.5, 0.5, 0.5], ["F", "24e", 0.2641, 0, 0]], "relaxed_in": "r²SCAN+U (U = 1 eV on Ce)", "before_relaxation": {"source": "a guess, made by putting other elements into another crystal's structure, with its cell estimated from like compounds, by learned potentials and a fit to DFT's volumes", "space_group": "Fm-3m", "cell": {"a": 9.775}, "sites": [["Fr", "8c", 0.25, 0.25, 0.25], ["K", "4a", 0, 0, 0], ["Ce", "4b", 0.5, 0.5, 0.5], ["F", "24e", 0.2631, 0, 0]]}}, "notes_on_the_results": {"notes": ["The lowest orders that were compared lie within 1 meV per magnetic atom of each other, so in this method the crystal would order only below about 10 K, if at all, unless other pairs of spins couple more strongly.", "The relaxed crystal is itself among the listed phases, one built by analogy with a form of Cs₂KCeF₆.", "The magnetic order is undecided, since the lowest states are too close to rank with confidence.", "Occupations of the f shells' natural orbitals, out of 1 for each spin, with U = 1 eV on Ce: Ce, majority 1.00, 0.03 × 3, 0.01 × 3 and minority 0.03 × 3, 0.01 × 3, 0.00.", "The band gap is direct, at Γ. Both edges of the gap belong to the majority spin. The valence bands are as high at W, to within 0.01 eV."]}, "run_times": {"relaxation_and_ground_state": ["The learned potential PET-MAD, first guess at the structure, which DFT may not use (10 atoms): 11 s on 4 vCPUs (AMD EPYC).", "r²SCAN+U single point, 9 runs: from 6 s (10 atoms, 3×3×3 k-mesh, spin-polarised, light settings) to 46 s (20 atoms, 32 k-points, spin-polarised, light settings) on 4 vCPUs, summing to 2.7 min.", "r²SCAN+U single point (20 atoms, 108 k-points, spin-polarised): 15 s on 16 vCPUs (AMD EPYC).", "r²SCAN+U search for the lowest filling of the orbitals, 2 runs (10 atoms, 16 k-points, spin-polarised, light settings): 6 s each on 4 vCPUs (AMD EPYC).", "r²SCAN+U relaxation (10 atoms, 4×4×4 k-mesh, spin-polarised, 5 steps): 34 s on 4 vCPUs (AMD EPYC).", "r²SCAN+U single point with band energies, 3 runs (10 atoms, spin-polarised): from 13 s (3×3×3 k-mesh, bands at 11 k-points) to 24 s (6×6×6 k-mesh, bands at 21 k-points) on 4 vCPUs (AMD EPYC), summing to 57 s.", "r²SCAN+U+SOC single point with band energies (10 atoms, 3×3×3 k-mesh, bands at 11 k-points): 3.4 min on 4 vCPUs (Intel Xeon).", "Together these used 36 vCPU-minutes."]}}